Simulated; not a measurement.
{"formula": "WGaAl4", "space_group": "P6_322", "property": "Bader charges", "method": {"name": "r²SCAN, with Bader's analysis of an all-electron density by linearised augmented plane waves (LAPW), on the structure that was relaxed by PAW", "program": "The DFT code, after a first analysis in the DFT code", "known_error": "LAPW is used since a transition metal here has several Al neighbours, and the boundary between them is sensitive to the density near Al. We give no figure for LAPW's own error, and these values are for one functional, one volume and one k-mesh, and for its default basis."}, "notes": ["Sites are numbered by element in the order of the structure's list, and are given only where an element's atoms differ by 0.05 e or more.", "A Bader charge is not an oxidation state: in a salt it's usually smaller, and in an alloy it also counts how the atoms share the space.", "Our own script averages the atoms' charges, and gives any maximum of the density on a bond between two like atoms of a non-metal or metalloid to those atoms.", "Electrons between the atoms, as in an electride, count as an atom's unless the density has a maximum there.", "The values leave out spin–orbit coupling."], "values": {"mean_charges_e": {"W": -3.05, "Ga": -0.7, "Al": 0.94}, "charges_of_unlike_sites_e": {"Al1": 1.32, "Al2": 0.81}, "mean_basin_volumes_Å3": {"W": 30.5, "Ga": 17.4, "Al": 10.7}}, "structure": {"cell": {"a": 4.891, "c": 8.755}, "sites": [["W", "2c", "1/3", "2/3", 0.25], ["Ga", "2d", "1/3", "2/3", 0.75], ["Al", "2b", 0, 0, 0.25], ["Al", "6g", 0.6622, 0, 0]], "relaxed_in": "r²SCAN", "starting_structure": "a calculated one, made by putting other elements into a structure from the Materials Project or the Crystallography Open Database and relaxing it with the learned potential PET-OMat"}, "ground_state": {"method": "r²SCAN", "program": "dft", "energy_above_hull_meV_per_atom": 33, "magnetic_order": "none"}, "notes_on_the_results": {"notes": ["No other run in this record confirms LAPW's figures."]}, "run_times": {"this_property": ["r²SCAN single point with Bader charges (12 atoms, 600 k-points): 2.2 min on 4 vCPUs (AMD EPYC).", "r²SCAN all-electron LAPW single point with Bader charges (12 atoms, 600 k-points): 57 s on 16 vCPUs (Intel Xeon).", "Together these used 24 vCPU-minutes."]}}